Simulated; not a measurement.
{"defect": "a dangling bond on Si, backed by three O", "passivant": "Sb in place of the Si", "place": "5.9 Å into the amorphous SiO₂ from interface 1, Si(001) under nitrided SiO₂", "stack": "nitrided SiO₂ on Si(001)", "series": ["one dangling bond's passivants (at H148, a dangling bond on Si, backed by three O) in a stack of nitrided SiO₂ on Si(001), by the passivant"], "model": "The clean cell has 262 atoms and is 12.2 × 12.2 Å in the plane. It repeats 18 Å of Si and 12 Å of amorphous SiO₂, with no vacuum. In the plane the Si has r²SCAN's lattice constant (a = 5.444 Å). The film is one small, fully bonded network of about 2.3 g/cm³, which stands in for the glass. It has six N atoms near interface 1 and three near interface 2, but its band edges and permittivity are taken as the pure oxide's. The channel's atoms with one, two and three bonds to O or N number 4, 4 and 2 at interface 1, and 4, 6 and 1 at interface 2. The cell is one of 48 networks that were annealed by switching bonds under a model of springs, with five H atoms on chosen sorts of site. The learned potential PET-MAD relaxed the lowest, and r²SCAN chose among eight for a low energy, a clean gap, a small field in the channel and a usual density. The cell was aged until 47 anneals and pushes with PET-MAD proposed nothing that r²SCAN put 0.01 eV lower. r²SCAN then relaxed its atoms and its period. A real interface has many local structures, and this is only one.", "method": "Plane-wave PAW DFT in our DFT code, with waves that fade out about a cutoff of 510 eV and end at 561, the one k-point (¼, ¼, ¼) and 0.01 eV of Gaussian smearing. The meta-GGA r²SCAN and the screened hybrid HSE06 each relaxed all the atoms, at a fixed lattice. The learned potential PET-MAD, which knows no charge, relaxed 11 starts of the bare defect and 14 with the passivant, and proposed their forms. Rough neutral single points, and then the relaxed states' orbitals, suggested which charges could be stable with the Fermi level between about -1.6 and 2.7 eV on HSE06's scale below. No charge past ±4 was tried, nor past ±2 in a cell that differs from the clean one only by an O atom or an added H. r²SCAN relaxed the likeliest forms, and any that were built by rule, with the charge +1, 0 or −1 when bare and 0 or −2 with the passivant. HSE06 relaxed the lowest of them, and further starts. Each charge's lowest state was then solved again with a free spin and a search for lower electronic states. A charge counts only if it stays at the defect, and its periodic images are removed by this study's own solution of Komsa and Pasquarello's model for layered dielectrics. The single points are only of the charges that HSE06 holds. So small a cell can't show a shallow level. A layer's band edges are calculated apart, in the same functional on a k-mesh, and lined up by the potential at its inner atoms. They are the bulk material's, and lack a thin layer's confinement, though a monolayer's are those of the lone sheet. A crystal's have r²SCAN's shift from spin–orbit coupling, which nothing else has, and a glass's lie in the tails of its bands. No energy has vibrations or temperature.", "known_errors": "Against 10 measured activation energies of H₂'s reaction with dangling bonds and of the H's loss, with zero-point terms, HSE06 was 0.35 eV off on average (16% of their size). That missed our marks, but beat predicting no change between like cases. The others' mean misses were: HISS 0.36 eV (17%), r²SCAN 0.39 eV (18%). At the Si and Ge of a channel, its barriers counted from H₂ in the gas were on average 0.33 eV too low (21%), and its energies to free an H atom 0.48 eV too high (18%). Some of the measured barriers count from H₂ dissolved in the oxide, which could move that first error by 0.1 eV (6%) either way. Those are all in Si, SiGe, SiC or SiO₂, and no other material's, passivant's or step's energy was checked. r²SCAN's anharmonic X–H stretches were on average 2.6% from 12 measured ones, some of them on free surfaces. That failed our check, as it did no better between like cases than predicting no change. Against 10 measured levels of dangling bonds at Si and SiC under SiO₂, HSE06 was 0.58 eV off on average (28% of the gap). That failed our check, as it did no better between like cases than predicting no change. On Si its +1/0 levels were on average 0.31 eV too low (28%), and its 0/−1 levels 0.13 eV too high (12%). On SiC those of a C adatom over a second-layer C, which may not be the measured centre, were 2.01 eV too high (62%). Against 46 measured levels of main-group defects in bulk crystals, placed in the middle of such stacks' channels, HSE06 gave a value for 43, and was 0.13 eV off on average (7% of the gap). That missed our marks, but beat predicting no change between like cases. Against 24 measured levels of transition metals placed likewise, HSE06 was 0.18 eV off on average (13% of the gap). That passed our check. Against 9 measured levels in insulators, which are less surely assigned, HSE06 gave a value for 7, and was 0.54 eV off on average (8% of the insulator's calculated gap), mostly too low. That missed our marks, but beat predicting no change between like cases. Against 36 measured valence offsets at insulators, HSE06 was 0.73 eV off on average (36% of their size), mostly too low. That missed our marks, but beat predicting no change between like cases. HSE06's isotropic hyperfine couplings were a median of 22% from 9 measured ones. That missed our marks, but beat predicting no change between like cases. A 4×4 k-mesh moved r²SCAN's formation energies of seven defects by up to 0.03 eV (about 1%) in a stack on Si that is 12 Å wide, and a Si vacancy's by 0.18 eV (about 5%) in one of 11 Å. The search for forms had one round unless the method says two, and it can miss a lower one, above all in a glass. After one round, a harder search put some charge over 0.1 eV lower in r²SCAN in 18 of 70 random defects, by 0.55 eV on average (19% of those formation energies) and up to 1.3. After two, a third round did so in 8 of 50 others, by 0.47 eV on average (23% of those formation energies) and up to 1.0. A state with fewer than two unpaired electrons had our DFT code's light search for lower electronic states, and its standard one lowered none of 180 such states. In 139 defects, VASP's r²SCAN levels on the same structures differed by 0.02 eV on average (0.8% of the first layer's HSE06 gap). In 73 cases drawn at random, a wider search from another seed found a passivated form over 0.1 eV lower in r²SCAN for 21, by up to 3.44 eV (74% of its binding energy). In 69 cases, VASP's r²SCAN binding energy on the same structures differed by 0.03 eV on average (0.5%).", "notes": ["Bare: The defect may have further levels in its own layer's wider gap, since a charge whose orbital lies in the bands of Si can't be kept on it here.", "Bare: At a level outside the gap of Si, one of the two charges would in time give its carrier to those bands. It stays at the defect here, since this thin cell's gap is wider or its own atoms hold it.", "With the passivant: Other charges were tried only in r²SCAN, which gave none that HSE06 took up. This cell can't show a shallow level.", "With the passivant: The defect may have further levels in its own layer's wider gap, since a charge whose orbital lies in the bands of Si can't be kept on it here."], "conventions": "Edges, levels and orbitals count from each functional's own valence edge of Si, where that layer comes nearest to the bare defect. A built-in field makes that edge vary with depth, which moves any energy that changes the charge. A binding energy is what it takes to remove the passivant, and a reaction energy is negative where passivation gives energy off. A solid element has its r²SCAN structure, a dense k-mesh, and no spin unless it's Cr, Mn, Fe, Co or Ni. An energy at an edge or at mid-gap has the Fermi level there in Si, and each defect in its lowest held charge. Atoms keep their numbers in the clean stack, added ones follow those, and z runs across the layers. Each near atom is at its periodic image nearest the defect, so a bond may cross the cell's edge. An IAO charge is an atom's charge in our DFT code's intrinsic atomic orbitals.", "band_edges_eV": {"HSE06": {"Si": {"valence": 0.0, "conduction": 1.13}, "amorphous SiO₂": {"valence": -3.78, "conduction": 3.69}}, "HISS": {"Si": {"valence": 0.0, "conduction": 1.41}, "amorphous SiO₂": {"valence": -4.28, "conduction": 4.26}}, "TASK": {"Si": {"valence": 0.0, "conduction": 1.0}, "amorphous SiO₂": {"valence": -3.59, "conduction": 4.91}}, "r²SCAN": {"Si": {"valence": 0.0, "conduction": 0.76}, "amorphous SiO₂": {"valence": -3.2, "conduction": 3.16}}, "G₀W₀ from HSE06, in the bulk crystal, on HSE06's scale, with no like correction to the defect's levels": {"known_error": "G₀W₀'s edges aren't shown to be better than the hybrids'. It has no vertex terms or vibrations, its gap of Si is 1.41 eV, or 26% over the 1.12 measured at room temperature, and a start from r²SCAN made seven crystals' gaps 6 to 15% narrower.", "Si": {"valence": -0.55, "conduction": 0.86}}}, "reaction_energy_at_mid-gap_eV": {"exchanging atoms with rhombohedral Sb and Si": {"HSE06": 1.71, "HISS": 1.87, "r²SCAN": 1.7}}, "effect on the gap of Si": {"bare, it has a deep level in the gap; with the passivant, it is neutral across the gap": ["HSE06", "HISS"], "bare, it is neutral across the gap; with the passivant, it is neutral across the gap": ["r²SCAN"]}, "lowest_held_charges_as_the_Fermi_level_rises_through_that_gap": {"bare": {"HSE06": ["+1", "0"], "HISS": ["+1", "0"], "TASK": ["0"], "r²SCAN": ["0"]}, "passivated": {"HSE06": ["0"], "HISS": ["0"], "r²SCAN": ["0"]}}, "charge_transition_levels_eV": {"bare": {"+1/0": {"HSE06": 0.18, "HISS": 0.38, "TASK": -0.12, "r²SCAN": -0.2}, "0/−1": {"HSE06": 1.85, "HISS": 2.24, "TASK": 1.85, "r²SCAN": 1.53}}, "passivated": "No deep level was found."}, "agreement_of_the_functionals": {"all_give_the_reaction_with_the_elements_one_sign": true, "all_give_one_effect_on_the_gap": false}, "bare_at_mid-gap_in_HSE06": [{"charge": "0", "net_spin_moment_mu_B": 1, "atoms": [{"atom": "Si147", "bonds_angstrom": {"O196": 1.635, "O199": 1.637, "O206": 1.639}, "bond_angles_degrees": [102.9, 113.1, 113.6], "iao_charge": 1.37, "iao_charge_in_the_clean_stack": 1.58}], "largest_move_of_a_host_atom_angstrom": {"within 5 Å": 0.06, "beyond": 0.05}, "hirshfeld_spins": {"Si147": 0.62}, "hyperfine_couplings_MHz": [{"atom": "Si147", "isotope": "Si-29", "isotropic": -1101.6, "principal_values": [-1214.5, -1045.4, -1044.9]}, {"atom": "O206", "isotope": "O-17", "isotropic": -75.4, "principal_values": [-101.0, -63.3, -61.8]}, {"atom": "O196", "isotope": "O-17", "isotropic": -61.9, "principal_values": [-85.7, -50.5, -49.5]}, {"atom": "O199", "isotope": "O-17", "isotropic": -51.9, "principal_values": [-76.5, -40.1, -39.1]}], "localised_orbitals": [{"eV": -0.68, "spin": "up", "filling": 1.0, "share_on_the_near_atoms": 0.95, "largest_shares": {"Si147": 0.57, "O206": 0.1, "O196": 0.09, "O199": 0.09}}], "included_correction_for_periodic_images_eV": 0.0}], "passivated_in_HSE06": [{"charge": "0", "net_spin_moment_mu_B": 0, "atoms": [{"atom": "Sb263", "bonds_angstrom": {"O196": 1.947, "O199": 1.949, "O206": 1.962}, "bond_angles_degrees": [88.9, 99.8, 99.8], "iao_charge": 1.55}], "new_bonds_angstrom": {"O196–Sb263": 1.95, "O199–Sb263": 1.95, "O206–Sb263": 1.96}, "largest_move_of_a_host_atom_angstrom": {"within 5 Å": 0.21, "beyond": 0.11}, "localised_orbitals": [{"eV": -2.51, "spin": "both", "filling": 1.0, "share_on_the_near_atoms": 0.54, "largest_shares": {"Sb263": 0.21, "O206": 0.1, "O199": 0.09, "O196": 0.08}}], "included_correction_for_periodic_images_eV": 0.0, "near_atoms_angstrom": {"Sb263": [0.0, 0.0, 0.0], "O196": [-1.65, -0.88, -0.54], "O199": [0.51, 0.11, -1.88], "O206": [-0.67, 1.83, 0.28], "Si176": [1.78, 1.01, -2.29], "Si159": [-2.0, -2.45, -0.65], "O249": [0.21, 0.19, 3.24], "O200": [1.5, 2.48, -1.63], "Si156": [-0.25, 3.1, 1.17], "O211": [1.32, -2.96, 0.86], "O190": [2.48, -0.53, 2.2], "O248": [3.09, 0.51, -1.45], "O253": [-1.25, -3.28, 0.53], "O227": [1.5, -2.69, -1.8], "O239": [-2.26, -0.63, 2.82], "O238": [-0.31, -2.34, 2.81], "Si179": [-0.85, -1.0, 3.49]}}], "charges_tried_and_not_held_with_the_passivant": {"r²SCAN": {"−2": "an electron lay in the stack's own empty states, wholly or in part"}}, "run_times": ["r²SCAN relaxation in our DFT code, 5 runs (261 to 262 atoms): 54 to 347 s each on 16 vCPUs (AMD EPYC).", "search of the defect's forms with the learned potential PET-MAD, 2 runs (261 atoms): 213 to 215 s each on 16 vCPUs (AMD EPYC).", "r²SCAN single point with a search for lower states in our DFT code, 4 runs (261 to 262 atoms): 105 to 1,019 s each on 16 vCPUs (AMD EPYC).", "r²SCAN rough single points on the proposed forms in our DFT code, 3 runs (261 atoms): 59 to 154 s each on 16 vCPUs (AMD EPYC, Intel Xeon).", "HSE06 relaxation in our DFT code, 4 runs (261 to 262 atoms): 18 to 27 s each on one H200.", "HSE06 single point with a search for lower states in our DFT code, 4 runs (261 to 262 atoms): 33 to 48 s each on one H200.", "HISS single point with a search for lower states in our DFT code, 4 runs (261 to 262 atoms): 49 to 62 s each on one H200.", "TASK single point with a search for lower states in our DFT code, 4 runs (261 to 262 atoms): 126 to 253 s each on 16 vCPUs (AMD EPYC).", "r²SCAN relaxation in our DFT code, 3 runs (261 atoms): 12 to 17 s each on one H100.", "r²SCAN single point with a search for lower states in our DFT code (261 atoms): 12 s on one H100.", "HSE06 relaxation in our DFT code (261 atoms): 20 s on one H100.", "HSE06 single point with a search for lower states in our DFT code (261 atoms): 36 s on one H100.", "HISS single point with a search for lower states in our DFT code (261 atoms): 50 s on one H100."]}